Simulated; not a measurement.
{"formula": "La4Ag3Zn", "space_group": "Pmm2", "property": "magnetic ground state among collinear orders", "method": {"name": "r²SCAN", "program": "dft", "known_error": "On metals with no moment on V to Ni or in an f shell in our tests, it told rightly whether a magnet has a net moment or is an antiferromagnet in 4 of 7, gave moments to 7 of 18 that have no magnetic order, and made weak magnets' moments several times too large. Its competing phases and elements may have used any of our builds. Put on one zero, their energies agreed within 0.13 meV per atom in nine of ten, but about one magnetic run in fifty ended in another state."}, "notes": ["The moments are spins alone, and a site's is that within a sphere whose radius is about 0.4 of its atom's shortest bond.", "A label such as La1 counts that element's sites, in the structure's order.", "The polarisation is averaged over about 0.1 eV."], "caution": "Some of these results are doubtful; see the notes after them.", "structure": {"cell": {"a": 4.022, "b": 4.809, "c": 11.732}, "sites": [["La", "1a", 0, 0, 0], ["La", "1b", 0, 0.5, 0.285], ["La", "1c", 0.5, 0, 0.4991], ["La", "1d", 0.5, 0.5, 0.7883], ["Ag", "1a", 0, 0, 0.7154], ["Ag", "1b", 0, 0.5, 0.5688], ["Ag", "1c", 0.5, 0, 0.2121], ["Zn", "1d", 0.5, 0.5, 0.0699]], "relaxed_in": "r²SCAN", "starting_structure": "a calculated one from the Alexandria database"}, "values": {"magnetic_order": "ferromagnetic", "kind_of_order_is_decided_in_this_method": false, "net_moment_μB_per_formula_unit": 1.07, "magnetisation_T": 0.055, "site_moments_μB": {"La1": 0.12, "La2": 0.1, "La3": 0.09, "La4": 0.1}, "spin_polarisation_at_fermi_level_percent": 22, "list_of_orders": [{"order": "parallel spins", "energy_meV_per_magnetic_atom": 0}, {"order": "parallel spins on La1 with La2 and La3 opposed", "energy_meV_per_magnetic_atom": 1.8}, {"order": "no moments", "energy_meV_per_magnetic_atom": 12.8}]}, "ground_state": {"method": "r²SCAN", "program": "dft", "energy_above_hull_meV_per_atom": 22}, "notes_on_the_results": {"notes": ["By their coarse meshes of k-points, the list's energies can be several meV off.", "Another structure of this formula, one from Alexandria in space group P4/mmm, lies 16 meV per atom below the crystal.", "The magnetic order is undecided, since the lowest states are too close to rank with confidence. One of them has a net moment of 0.2 μB per formula unit, and the values are for another. DFT often gives a metal weak moments that the real one lacks, so this one's may not be real.", "This is the lowest state found from 12 collinear starts. The list's distances and energies, per La, are from rougher runs with fewer k-points, on the structure relaxed from parallel spins. With the two compared states relaxed and with the full k-points, the best other state lies 10.8 meV per La higher."]}}